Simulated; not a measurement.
{"formula": "BaAgGaSn2", "space_group": "I-4m2", "property": "relaxed structure and formation energy", "method": {"name": "r²SCAN", "program": "dft", "known_error": "On alloys and other crystals with few anions or none in our tests, it missed measured formation enthalpies by 0.05 eV per atom and volumes by 1.5% on average. Its competing phases and elements may have used any of our builds. Put on one zero, their energies agreed within 0.13 meV per atom in nine of ten, but about one magnetic run in fifty ended in another state."}, "notes": ["A learned potential took the relaxation's first steps, and DFT finished it. No distortion of lower symmetry was looked for, except any that an order of spins or orbitals brings, so the crystal may be unstable against one.", "The values with spin–orbit coupling rest on a further run, with no atom moved. All the others leave it out.", "The hull is built from a list of measured and predicted phases of these elements, in the same method. Most of those were relaxed by a learned potential and then loosely by DFT, which in a few left the potential's cell as it was.", "In our tests the cohesive energies of 22 transition metals missed by 0.4 eV per atom on average, and a compound carries its elements' errors in proportion.", "The states at the Fermi level are averaged over about 0.1 eV.", "The formation energy is relative to bcc Ba, fcc Ag, α-Ga and grey Sn.", "Our list of phases has no other structure of this formula, so none was compared.", "r²SCAN puts grey tin, the reference for Sn, about 0.1 eV per atom too far below white tin, the metal (against the real difference in Mehl et al., arXiv:2010.07168). So a metal's formation energy can be about 0.1 eV too high for each Sn atom, as our fit to measured intermetallics also finds, with a wide scatter. That changes its energy above the hull only where elemental Sn is a competing phase."], "values": {"formation_energy_eV_per_atom": -0.425, "energy_above_hull_meV_per_atom": 31, "cohesive_energy_eV_per_atom": 3.28, "band_gap_eV": 0.0, "states_at_fermi_level_per_eV_per_atom": 0.25, "unenhanced_sommerfeld_coefficient_mJ_per_K2_per_mol_of_atoms": 0.59, "density_g_per_cm3": 6.73, "volume_Å3_per_atom": 27.27, "magnetic_order": "none", "formation_energy_with_spin_orbit_eV_per_atom": -0.427, "band_gap_with_spin_orbit_eV": 0.0, "states_at_fermi_level_with_spin_orbit_per_eV_per_atom": 0.25, "dimensions_of_bonding": 3, "is_polar": false, "nearest_neighbours_Å": {"Ag–Sn": 2.82, "Ga–Sn": 2.82, "Ba–Ag": 3.75}, "neighbours": {"Ba": "4 Ag at 3.75 Å, 4 Ga at 3.75 Å and 8 Sn at 3.75 Å [2 more Sn at 4.23 Å]", "Ag": "4 Sn at 2.82 Å, 4 Ga at 3.47 Å and 4 Ba at 3.75 Å", "Ga": "4 Sn at 2.82 Å, 4 Ag at 3.47 Å and 4 Ba at 3.75 Å", "Sn": "2 Ag at 2.82 Å, 2 Ga at 2.82 Å, 1 Sn at 2.87 Å and 4 Ba at 3.75 Å [1 more Ba at 4.23 Å]"}, "lowest_mixture_of_other_formulas": [{"formula": "Ba2Ag3Sn5", "space_group": "Ibam", "share_of_atoms": 0.5, "formation_energy_eV_per_atom": -0.437, "structure_is_from": "Alexandria"}, {"formula": "BaGa4", "space_group": "I4/mmm", "share_of_atoms": 0.25, "formation_energy_eV_per_atom": -0.509, "structure_is_from": "the Materials Project"}, {"formula": "BaAgSn3", "space_group": "I4mm", "share_of_atoms": 0.25, "formation_energy_eV_per_atom": -0.442, "structure_is_by_analogy": true}], "energy_above_that_mixture_meV_per_atom": 31}, "structure": {"cell": {"a": 4.905, "c": 11.337}, "sites": [["Ba", "2a", 0, 0, 0], ["Ag", "2c", 0, 0.5, 0.25], ["Ga", "2d", 0, 0.5, 0.75], ["Sn", "4e", 0, 0, 0.3735]], "relaxed_in": "r²SCAN", "before_relaxation": {"source": "a calculated one from the Alexandria database", "space_group": "I-4m2", "cell": {"a": 4.937, "c": 11.487}, "sites": [["Ba", "2a", 0, 0, 0], ["Ag", "2c", 0, 0.5, 0.25], ["Ga", "2d", 0, 0.5, 0.75], ["Sn", "4e", 0, 0, 0.3732]]}}, "notes_on_the_results": {"notes": ["No moments survive from a start with parallel spins.", "Its electrons could fill whole bands, but these overlap the next by at least 1.03 eV."]}, "run_times": {"relaxation_and_ground_state": ["The learned potential PET-MAD, first guess at the structure, which DFT may not use (5 atoms): 8 s on 4 vCPUs (AMD EPYC).", "r²SCAN single point, 4 runs (5 atoms): from 8 s (243 k-points, light settings) to 14 s (600 k-points) on 4 vCPUs (AMD EPYC), summing to 44 s.", "r²SCAN relaxation, 2 runs (5 atoms, 5 steps): 15 s (288 k-points) and 29 s (600 k-points) on 4 vCPUs (AMD EPYC).", "r²SCAN single point with band energies (5 atoms, 400 k-points, bands at 153 k-points): 28 s on 4 vCPUs (AMD EPYC).", "r²SCAN single point with density of states (5 atoms, 147 k-points, 1,176-point k-mesh for the density of states): 18 s on 4 vCPUs (AMD EPYC).", "r²SCAN+SOC single point with density of states (5 atoms, 147 k-points, 1,176-point k-mesh for the density of states): 17 s on 16 vCPUs (AMD EPYC).", "Together these used 14 vCPU-minutes."]}}